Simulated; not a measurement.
{"formula": "C15H26O3S", "space_group": "P1", "property": "band gap under pressure", "method": {"name": "r²SCAN+rVV10, from cells of slightly less and more volume with the shape and atoms relaxed, at 0 K", "program": "dft", "known_error": "In our tests of r²SCAN on nine mostly stiff crystals without moments, the gap's dE/d ln V was on average 1.0 eV from the measured one and its dE/dP 7 meV per GPa, though a soft crystal's error per GPa can be many times that."}, "notes": ["Its molecules, chains or layers are only weakly bound to one another, so the modulus, and any slope per GPa, is rough.", "The remaining notes are on the crystal's structure and ground state.", "In a crystal of molecules, the gap in r²SCAN+rVV10 was typically 35 to 45% narrower than by G₀W₀ in our tests."], "caution": "Some of these results are doubtful; see the notes after them.", "values": {"gap_slope_with_pressure_meV_per_GPa": 24.9, "gap_slope_with_log_volume_eV": -0.29, "least_direct_gap_slope_with_log_volume_eV": -0.18, "hydrostatic_bulk_modulus_GPa": 11.5}, "structure": {"cell": {"a": 5.3, "b": 6.236, "c": 11.814, "alpha": 85.74, "beta": 91.07, "gamma": 66.35}, "sites": [["C", "1a", 0, 0, 0], ["C", "1a", -0.0325, 0.2079, 0.0698], ["C", "1a", -0.0108, 0.2473, 0.6821], ["C", "1a", 0.0968, 0.8268, 0.7481], ["C", "1a", 0.0963, 0.0593, 0.7826], ["C", "1a", 0.1578, 0.9378, 0.5445], ["C", "1a", 0.1572, 0.1696, 0.578], ["C", "1a", 0.265, 0.7485, 0.6439], ["C", "1a", 0.4561, 0.626, 0.2664], ["C", "1a", 0.5158, 0.2109, 0.3243], ["C", "1a", 0.4803, 0.4468, 0.3658], ["C", "1a", 0.7217, 0.301, 0.1446], ["C", "1a", 0.6988, 0.5324, 0.1904], ["C", "1a", 0.7537, 0.1207, 0.2451], ["C", "1a", 0.9145, 0.1401, 0.8825], ["H", "1a", -0.0509, 0.0829, 0.2923], ["H", "1a", -0.0535, 0.9639, 0.5185], ["H", "1a", -0.0054, 0.4109, 0.7075], ["H", "1a", 0.2131, 0.8707, 0.0047], ["H", "1a", 0.1559, 0.1916, 0.1154], ["H", "1a", 0.1794, 0.692, 0.8195], ["H", "1a", 0.0745, 0.3064, 0.5073], ["H", "1a", 0.2605, 0.5835, 0.6204], ["H", "1a", 0.2649, 0.6669, 0.2156], ["H", "1a", 0.2824, 0.8813, 0.471], ["H", "1a", 0.3247, 0.2297, 0.2791], ["H", "1a", 0.3696, 0.148, 0.5972], ["H", "1a", 0.4552, 0.4481, 0.0173], ["H", "1a", 0.4732, 0.8803, 0.8522], ["H", "1a", 0.2987, 0.5128, 0.4166], ["H", "1a", 0.4811, 0.7121, 0.6653], ["H", "1a", 0.4435, 0.7909, 0.2973], ["H", "1a", 0.5507, 0.0803, 0.3966], ["H", "1a", 0.677, 0.6622, 0.1194], ["H", "1a", 0.6972, 0.1855, 0.859], ["H", "1a", 0.7675, 0.9565, 0.2131], ["H", "1a", 0.6582, 0.4223, 0.4224], ["H", "1a", 0.8651, 0.912, 0.0241], ["H", "1a", 0.7728, 0.2818, 0.6621], ["H", "1a", 0.8821, 0.8527, 0.73], ["H", "1a", 0.8919, 0.4997, 0.2385], ["O", "1a", 0.3693, 0.0358, 0.8126], ["O", "1a", 0.4741, 0.3341, 0.0815], ["O", "1a", 0.6357, 0.5989, 0.9252], ["S", "1a", 0.9264, 0.4056, 0.9372]], "relaxed_in": "r²SCAN+rVV10", "starting_structure": "a measured one from the Crystallography Open Database"}, "ground_state": {"method": "r²SCAN+rVV10", "program": "dft", "energy_above_hull_meV_per_atom": 114, "band_gap_eV": 4.73, "magnetic_order": "none"}, "notes_on_the_results": {"notes": ["With 2% less and more volume (steps of 0.02 in ln V), and the shape and atoms relaxed, the pressure changes by +0.25 and −0.21 GPa, which is a bulk modulus of 11.5 GPa. Each 1% of volume changes a by 0.27%, b by 0.41% and c by 0.35%, and the angles too.", "The r²SCAN+rVV10 gap changes by +6 meV when squeezed and by −5 meV when stretched, so dE/d ln V is −0.29 eV and dE/dP is 24.9 meV per GPa.", "The least direct gap changes by +4 meV when squeezed and by −3 meV when stretched, so its dE/d ln V is −0.18 eV and its dE/dP is 15.6 meV per GPa.", "A slope of under 1 eV in the volume is within the method's error, so even its sign is unsure.", "The remaining notes are on the crystal's structure and ground state.", "The crystal's relaxation moved far from the starting structure.", "Its volume ends 8% smaller than in the measured structure from which it began. The calculation leaves out thermal and zero-point expansion."]}, "run_times": {"this_property": ["r²SCAN+rVV10 relaxation in a fixed cell, 11 runs (45 atoms, 126 k-points): from 34 s (1 step) to 2.8 min (9 steps) on 16 vCPUs, summing to 17 min.", "r²SCAN+rVV10 single point with band energies, 3 runs (45 atoms): from 10 s (32 k-points, bands at 55 k-points) to 19 s (30 k-points, bands at 56 k-points) on 16 vCPUs, summing to 46 s.", "Together these used 4.8 vCPU-hours."]}}